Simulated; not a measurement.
{"formula": "HfNi2", "space_group": "Fd-3m", "property": "relaxed structure and formation energy", "method": {"name": "r²SCAN", "program": "dft", "known_error": "On alloys and other crystals with few anions or none in our tests, it missed measured formation enthalpies by 0.05 eV per atom and volumes by 1.5% on average. Its competing phases and elements may have used any of our builds. Put on one zero, their energies agreed within 0.13 meV per atom in nine of ten, but about one magnetic run in fifty ended in another state."}, "notes": ["A learned potential took the relaxation's first steps, and DFT finished it. No distortion of lower symmetry was looked for, except any that an order of spins or orbitals brings, so the crystal may be unstable against one.", "The values with spin–orbit coupling rest on a further run, with no atom moved. All the others leave it out.", "The hull is built from a list of measured and predicted phases of these elements, in the same method. Most of those were relaxed by a learned potential and then loosely by DFT, which in a few left the potential's cell as it was.", "In our tests the cohesive energies of 22 transition metals missed by 0.4 eV per atom on average, and a compound carries its elements' errors in proportion.", "The states at the Fermi level are averaged over about 0.1 eV.", "The formation energy is relative to hcp Hf and ferromagnetic fcc Ni."], "caution": "Some of these results are doubtful; see the notes after them.", "values": {"formation_energy_eV_per_atom": -0.458, "energy_above_hull_meV_per_atom": 42, "cohesive_energy_eV_per_atom": 5.68, "band_gap_eV": 0.0, "states_at_fermi_level_per_eV_per_atom": 0.57, "unenhanced_sommerfeld_coefficient_mJ_per_K2_per_mol_of_atoms": 1.33, "density_g_per_cm3": 12.15, "volume_Å3_per_atom": 13.48, "magnetic_order": "none", "formation_energy_with_spin_orbit_eV_per_atom": -0.463, "band_gap_with_spin_orbit_eV": 0.0, "states_at_fermi_level_with_spin_orbit_per_eV_per_atom": 0.56, "dimensions_of_bonding": 3, "is_polar": false, "nearest_neighbours_Å": {"Ni–Ni": 2.43, "Hf–Ni": 2.85}, "neighbours": {"Hf": "12 Ni at 2.85 Å and 4 Hf at 2.97 Å", "Ni": "6 Ni at 2.43 Å and 6 Hf at 2.85 Å [icosahedron]"}, "lowest_mixture_of_other_formulas": [{"formula": "HfNi3", "space_group": "P6_3/mmc", "share_of_atoms": 0.667, "formation_energy_eV_per_atom": -0.501}, {"formula": "HfNi", "space_group": "Cmcm", "share_of_atoms": 0.333, "formation_energy_eV_per_atom": -0.5, "structure_is_from": "the Materials Project"}], "energy_above_that_mixture_meV_per_atom": 42}, "measured": ["Measured: volume 13.72 Å³/atom (diffraction)."], "structure": {"origin_choice": 2, "cell": {"a": 6.865}, "sites": [["Hf", "8a", 0.125, 0.125, 0.125], ["Ni", "16d", 0.5, 0.5, 0.5]], "relaxed_in": "r²SCAN", "before_relaxation": {"source": "a calculated one from the Materials Project", "space_group": "Fd-3m", "origin_choice": 2, "cell": {"a": 6.852}, "sites": [["Hf", "8a", 0.125, 0.125, 0.125], ["Ni", "16d", 0.5, 0.5, 0.5]]}}, "notes_on_the_results": {"notes": ["Another structure of this formula, one built by analogy with a form of HfFe₂, in space group P6_3/mmc, lies 13 meV per atom above the crystal.", "Not all of this formula's structures in our list were calculated, and another may lie nearer to the crystal in energy than the one that is 13 meV per atom higher.", "The relaxed crystal is itself among the listed phases, one from the Materials Project, and the Materials Project or the COD lists a sample in its space group.", "No lower state came from starting with parallel spins."]}, "run_times": {"relaxation_and_ground_state": ["r²SCAN single point, 5 runs (6 atoms): from 6 s (5×5×5 k-mesh, spin-polarised) to 8 s (432 k-points, spin-polarised, light settings) on 4 vCPUs (AMD EPYC), summing to 36 s.", "r²SCAN relaxation (6 atoms, 8×8×8 k-mesh, 4 steps): 9 s on 4 vCPUs (AMD EPYC).", "r²SCAN single point with band energies (6 atoms, 8×8×8 k-mesh, bands at 108 k-points): 9 s on 4 vCPUs (AMD EPYC).", "r²SCAN single point with density of states (6 atoms, 6×6×6 k-mesh, 12×12×12 k-mesh for the density of states): 8 s on 4 vCPUs (AMD EPYC).", "r²SCAN+SOC single point with density of states (6 atoms, 6×6×6 k-mesh, 12×12×12 k-mesh for the density of states): 7 s on 16 vCPUs (AMD EPYC).", "Together these used 6.0 vCPU-minutes."]}}